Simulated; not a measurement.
{"what": "The passage of one Pd atom through monolayer 1H-WSe₂ with two Se vacancies, one in each face and as close as they can be.", "series": ["Metals through monolayer 1H-WSe₂ with two Se vacancies, one in each face and as close as they can be (the metal changes)", "Pd through openings in monolayer 1H-WSe₂ (the opening changes)", "Pd through sheets with two chalcogen vacancies, one in each face and as close as they can be (the sheet changes)"], "method": "Plane-wave PAW DFT in our DFT code, with a smooth cutoff about 450 eV, Gaussian smearing of 0.01 eV, a dipole correction and a search for lower electronic states at each minimum and top. Structures, and every value that names no other method, are from r²SCAN+rVV10 on Γ alone, at its own lattice constant. The values of HSE06+rVV10, rev-vdW-DF2, RPBE are single points at those structures, and not their own minima or saddles. HSE06's rVV10 has our DFT code's own fitted damping. RPBE has no dispersion. Each value under energies includes the change that r²SCAN+rVV10 gave on a Γ-centred 3×3 k-mesh. The periodic cell is neutral, with one guest, and the sheet free-standing, with no substrate, metal film or field. Energies are static, with no zero-point or thermal terms, and with collinear spin and no spin–orbit coupling.", "search": "The learned potential PET-MAD-S 1.6 proposed the structures: it dropped the atom on up to ten spots of each face (or of one, where they're alike) and put it at 16 random places in the sheet, all within 2.5 Å of the defect's middle, and relaxed 9 ways through, of which 2 had their minima relaxed in DFT. The minima and tops given here were then relaxed in r²SCAN+rVV10, with every atom free and the cell fixed, the tops by a climbing elastic band. The atom was also dropped into the widest channel in r²SCAN+rVV10 itself. The path is the lowest over all those hops, which may be joined through copies by symmetry. Hops that looked far lower than the highest weren't climbed. No path was tried on which the atom stays behind in place of one of the sheet's, so a lower route may exist.", "lab_check": "The barriers are unchecked, as we found no measured one for a metal's passage through a known opening. Against related measurements, mostly on supported sheets or bulk crystals, r²SCAN+rVV10 missed two of our marks. Taking a top under the free atom's energy plus 0.3 eV as passable, it gave 4 of 5 reported outcomes (3 of them inferred with DFT's help), but not the only one that was blocked, Au at bilayer silica. For K on graphene it gave a binding 46% (0.46 eV) stronger, and a height just over 7% lower, than those on graphite, against marks of 25% and 7%. It met our marks on 6 bond lengths in graphene's holes (1.2% off on average; 4 are EXAFS fits of N-doped carbon powders) and on adatoms' sites and magnetism (5 of 6 right, but not Co's site).", "known_errors": "The search can miss a lower path or minimum. A second one, with other random starts and twice the effort, moved 5 of 58 random cases' barriers by over 0.1 eV: one down by 0.4 eV (53%), and four up by 8 to 14%. Another learned potential led DFT to a barrier over 0.1 eV lower in 2 of 27 (by 4 to 5%), and to such a deeper minimum in 1 of 28 (by 7% of its binding). Cells about twice as large moved 10 barriers by 0.05 eV on average (1.5% of their mean, but 45% of the smallest), and their binding energies by up to 7%, though the cases that depend most on the k-mesh weren't among them. In 4 cases VASP, on the same structures, differed by up to 0.02 eV in the barrier (at most 8%) and up to 0.13 eV in the binding energy (29% of that one).", "definitions": "A minimum counts if the guest has pulled none of the sheet's atoms from its place and lies within 3.3 Å of the defect's axis, or else only where no other was found. A landing is the lowest such one that an atom dropped from that side relaxed into, which can lie within the sheet, or at which the proposed paths stopped at over 2.2 Å from the middle on that side, if the way from there has the same top. A barrier is the path's top over that landing, so it leaves out the energy to get away again afterwards. The binding energy is the free atom's and the empty sheet's, less that of the deepest minimum that counts, which needn't lie on the path. A height is over the sheet's middle plane, as that lies about the atom. The solid metal is fcc Pd.", "empty_sheet": {"cell": "W27Se52", "unstrained_lattice_constant_A": 3.299, "faces_are_alike": true, "widest_straight_channel_radius_to_the_nuclei_A": 1.79, "cell_moment_muB": {"r²SCAN+rVV10": 0.0, "HSE06+rVV10": 0.0, "rev-vdW-DF2": 0.0, "RPBE": 0.0}, "highest_filled_and_lowest_empty_level_from_the_upper_vacuum_eV": {"r²SCAN+rVV10": [-5.39, -4.09], "HSE06+rVV10": [-5.62, -3.93]}, "about": "This is the lowest form that was found from starts near the plain cut. One whose atoms have hopped to other sites could be lower.", "largest_move_as_the_opening_relaxed_A": 0.29}, "free_atom_moment_muB": {"r²SCAN+rVV10": 0.0, "HSE06+rVV10": 0.0, "rev-vdW-DF2": 0.0, "RPBE": 0.0}, "energies": {"barrier_from_above_eV": {"r²SCAN+rVV10": 2.96, "HSE06+rVV10": 3.1, "rev-vdW-DF2": 2.93, "RPBE": 3.12}, "binding_energy_eV": {"r²SCAN+rVV10": 4.31, "HSE06+rVV10": 3.93, "rev-vdW-DF2": 3.95, "RPBE": 3.04}, "top_over_the_free_atom_eV": {"r²SCAN+rVV10": -1.35, "HSE06+rVV10": -0.83, "rev-vdW-DF2": -1.02, "RPBE": 0.08}, "deepest_minimum_over_the_solid_metal_eV": {"r²SCAN+rVV10": 0.13}, "top_over_the_solid_metal_eV": {"r²SCAN+rVV10": 3.09}, "deepest_minimum_over_an_adatom_on_the_perfect_sheet_eV": {"r²SCAN+rVV10": -2.05, "HSE06+rVV10": -2.05, "rev-vdW-DF2": -1.99, "RPBE": -1.88}, "top_over_an_adatom_on_the_perfect_sheet_eV": {"r²SCAN+rVV10": 0.91, "HSE06+rVV10": 1.06, "rev-vdW-DF2": 0.93, "RPBE": 1.24}}, "agreement": {"barrier_from_above": "The 4 functionals span 0.19 eV (6% of r²SCAN+rVV10's value), and agree on the sign.", "binding_energy": "The 4 functionals span 1.27 eV (29% of r²SCAN+rVV10's value), and agree on the sign.", "top_over_the_free_atom": "The 4 functionals span 1.43 eV (106% of r²SCAN+rVV10's value), and differ in sign."}, "rates": {"about": "log₁₀ of the passages a second of an atom at the upper landing, by Arrhenius's law with an assumed, and not calculated, attempt frequency of 10¹³ per second. It leaves out getting away on the far side, and the atom's leaving by easier ways.", "at_100_C": {"r²SCAN+rVV10": -27.0, "HSE06+rVV10": -28.9, "rev-vdW-DF2": -26.6, "RPBE": -29.1, "spread_in_decades": 2.6}, "at_400_C": {"r²SCAN+rVV10": -9.2, "HSE06+rVV10": -10.2, "rev-vdW-DF2": -8.9, "RPBE": -10.4, "spread_in_decades": 1.4}}, "landing_from_above": {"height_A": 2.07, "nearest_neighbours_A": {"W": [2.66, 2.66, 2.66]}, "guest_hirshfeld_moment_muB": 0.0, "guest_bader_charge_e": -0.21, "largest_move_of_a_sheet_atom_A": 0.06, "cell_moment_muB": {"r²SCAN+rVV10": 0.0, "HSE06+rVV10": 0.0, "rev-vdW-DF2": 0.0, "RPBE": 0.0}, "highest_filled_and_lowest_empty_level_from_the_upper_vacuum_eV": {"r²SCAN+rVV10": [-5.25, -3.9], "HSE06+rVV10": [-5.48, -3.74]}}, "top_of_the_path": {"height_A": 1.21, "nearest_neighbours_A": {"W": [2.48, 2.58, 2.58]}, "guest_hirshfeld_moment_muB": 0.0, "guest_bader_charge_e": -0.46, "sheet_bonds_opened": ["W–W from 2.80 to 4.15 Å", "W–W from 2.81 to 4.14 Å"], "largest_move_of_a_sheet_atom_A": 1.16, "cell_moment_muB": {"r²SCAN+rVV10": 0.0, "HSE06+rVV10": 0.0, "rev-vdW-DF2": 0.0, "RPBE": 0.0}, "highest_filled_and_lowest_empty_level_from_the_upper_vacuum_eV": {"r²SCAN+rVV10": [-4.94, -4.62], "HSE06+rVV10": [-5.23, -4.5]}, "energy_of_bending_the_sheet_alone_eV": 3.86}, "path": {"about": "From above to below, in r²SCAN+rVV10, without the finer mesh. Energies count from the landing from above, and the images' include the smearing's entropy.", "steps": [{"minimum_eV": 0.0, "height_A": 2.07, "nearest_neighbours_A": {"W": [2.66, 2.66, 2.66]}}, {"hop": "climbed", "top_eV": 2.88, "images_height_A": [2.07, 1.73, 1.21, 0.89, 0.17, -0.74, -1.11, -1.66, -2.07], "images_eV": [0.0, 1.08, 2.88, 2.33, 2.75, 2.82, 2.73, 1.44, 0.0], "images_cell_moment_muB": [0, 0, 0, 0, 0, 0, 0, 0, 0], "its_dips_relaxed": [{"minimum_eV": 2.29, "height_A": 0.9, "nearest_neighbours_A": {"W": [2.48, 2.64, 2.65], "Se": [2.77, 2.77]}}]}, {"minimum_eV": 0.0, "height_A": -2.07, "nearest_neighbours_A": {"W": [2.66, 2.66, 2.66]}}], "crosses_this_far_from_the_axis_A": 0.7, "higher_paths_tops_eV": [3.03]}, "structures": {"about": "Cartesian positions in Å, from r²SCAN+rVV10, of the guest and of 24 of the sheet's atoms about its way.", "cell": [[14.846, 8.572, 0.0], [-14.846, 8.572, 0.0], [0.0, 0.0, 17.0]], "empty": ["W 3.25 -1.87 0.00", "W 1.40 0.81 0.00", "Se 3.16 0.02 1.65", "Se 3.16 0.02 -1.65", "W 4.89 0.95 0.00", "W -1.40 0.81 0.00", "W -3.27 3.76 0.00", "Se -1.59 2.73 1.65", "Se -1.59 2.73 -1.65", "W 0.00 3.75 0.00", "Se 1.59 2.73 1.65", "Se 1.59 2.73 -1.65", "W 3.27 3.76 0.00", "W -1.62 -4.71 0.00", "W -3.25 -1.87 0.00", "Se -1.56 -2.74 1.65", "Se -1.56 -2.74 -1.65", "W 1.62 -4.71 0.00", "W 0.00 -1.62 0.00", "Se 1.56 -2.74 1.65", "Se 1.56 -2.74 -1.65", "W -4.89 0.95 0.00", "Se -3.16 0.02 1.65", "Se -3.16 0.02 -1.65"], "landing_from_above": ["Pd 0.00 0.00 2.09", "W 3.26 -1.88 0.01", "W 1.45 0.84 0.02", "Se 3.19 0.02 1.66", "Se 3.17 0.01 -1.65", "W 4.90 0.95 0.00", "W -1.45 0.84 0.02", "W -3.28 3.77 0.00", "Se -1.61 2.75 1.66", "Se -1.59 2.74 -1.65", "W 0.00 3.76 0.01", "Se 1.61 2.75 1.66", "Se 1.59 2.74 -1.65", "W 3.28 3.77 0.00", "W -1.63 -4.72 0.00", "W -3.26 -1.88 0.01", "Se -1.58 -2.77 1.66", "Se -1.58 -2.75 -1.65", "W 1.63 -4.72 0.00", "W 0.00 -1.68 0.02", "Se 1.58 -2.77 1.66", "Se 1.58 -2.75 -1.65", "W -4.90 0.95 0.00", "Se -3.19 0.02 1.66", "Se -3.17 0.01 -1.65"], "top_of_the_path": ["Pd -0.60 0.36 1.19", "W 3.35 -1.93 0.02", "W 1.68 0.65 0.05", "Se 3.32 -0.06 1.72", "Se 3.29 -0.08 -1.70", "W 4.95 0.91 0.00", "W -2.40 1.38 -0.19", "W -3.20 3.98 -0.01", "Se -1.66 2.94 1.73", "Se -1.60 3.01 -1.84", "W -0.03 3.76 0.00", "Se 1.59 2.69 1.65", "Se 1.59 2.64 -1.60", "W 3.26 3.73 0.01", "W -1.60 -4.69 0.01", "W -3.28 -1.86 -0.01", "Se -1.53 -2.72 1.65", "Se -1.49 -2.69 -1.60", "W 1.68 -4.74 0.01", "W 0.28 -1.78 0.05", "Se 1.71 -2.85 1.72", "Se 1.71 -2.81 -1.69", "W -5.05 0.78 -0.01", "Se -3.38 -0.03 1.73", "Se -3.40 -0.12 -1.85"]}, "run_times": ["relaxation with r²SCAN+rVV10 in our DFT code (3 atoms): 8 s on 8 vCPUs (AMD EPYC).", "starting structures, relaxed by the learned potential PET-MAD-S 1.6 (79 atoms): 44 s on 4 vCPUs (AMD EPYC).", "r²SCAN+rVV10 relaxations in our DFT code, with searches for lower electronic states, 19 runs (79 to 80 atoms): 139 to 336 s each on 16 vCPUs (AMD EPYC, Intel Xeon).", "a search for resting places and paths, by the learned potential PET-MAD-S 1.6 (80 atoms): 820 s on 8 vCPUs (AMD EPYC).", "r²SCAN+rVV10 climbing elastic band in our DFT code, with a search for lower electronic states at its top, 2 runs (80 atoms): 1,114 to 1,147 s each on 16 vCPUs (AMD EPYC).", "single points in our DFT code, with searches for lower electronic states, by r²SCAN+rVV10, rev-vdW-DF2, RPBE, 4 runs (1 to 80 atoms): 143 to 1,537 s each on 16 vCPUs (AMD EPYC).", "HSE06+rVV10 single point in our DFT code, started from r²SCAN+rVV10's, with searches for lower electronic states, 4 runs (1 to 80 atoms): 25 to 67 s each on one H200.", "single points in our DFT code, with searches for lower electronic states, by r²SCAN+rVV10 (79 atoms): 780 s on 16 vCPUs (AMD EPYC).", "r²SCAN+rVV10 relaxation of the solid metal in our DFT code (1 atoms): 8 s on 8 vCPUs (AMD EPYC)."]}